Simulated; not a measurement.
{"formula": "CuIn0.875Ga0.125Se2", "space_group": "I-42d", "property": "random alloy", "of": {"alloy": "CuIn1-xGaxSe2", "x": 0.125}, "method": {"name": "r²SCAN on a special quasirandom cell of 96 atoms, at 0 K and without the entropy of mixing; the gap is HSE06's without spin–orbit coupling, self-consistent on one k-point, plus what a dense mesh adds in the end members, and with degenerate band edges averaged", "program": "The DFT code, and icet 4.0 for the arrangement", "known_error": "In our tests on 14 alloys of tetrahedral semiconductors, the gap (with spin–orbit coupling, where that was calculated) was on average 0.2 eV narrower than the measured one (mostly at low temperature); and six alloys' interaction parameters lay on average 0.03 eV from those fitted to phase diagrams, usually above."}, "notes": ["The gap with spin–orbit coupling is HSE06's, less the 0.04 eV that the coupling takes from the end members' gaps in r²SCAN, in proportion.", "In our tests two codes' mixing energies differed by up to 1.3 meV per atom, which here would be 0.05 eV in the interaction parameter.", "The cell holds only 3 Ga atoms, so it is a rough stand-in for a random alloy, above all for the bowing.", "The distances are means over each shared site's 4 nearest atoms.", "Our list of phases has no other structure of this formula, so none was compared."], "structure": {"cell": {"a": 5.776, "c": 11.61}, "sites": [["Cu", "4a", 0, 0, 0], [{"In": 0.875, "Ga": 0.125}, "4b", 0, 0, 0.5], ["Se", "8d", 0.2236, 0.25, 0.125]], "relaxed_in": "r²SCAN", "starting_structure": "one between the relaxed CuInSe2 and CuGaSe2, both begun in the structure of CuInSe2, which is a measured one from the Crystallography Open Database"}, "values": {"band_gap_eV": 0.82, "band_gap_with_spin_orbit_eV": 0.78, "gap_type": "direct", "valence_top_at": "Γ", "conduction_bottom_at": "Γ", "bowing_at_this_x_eV": 0.04, "end_members_gaps_in_this_structure_eV": {"CuInSe2": 0.75, "CuGaSe2": 1.35}, "mixing_energy_meV_per_atom": 2.5, "interaction_parameter_eV_per_shared_site": 0.091, "formation_energy_eV_per_atom": -0.558, "density_g_per_cm3": 5.67, "volume_Å3_per_atom": 24.21, "volume_above_vegards_law_percent": 0.0, "mean_nearest_neighbour_distances_Å": {"In–Se": 2.62, "Ga–Se": 2.46}}, "ground_state": {"method": "r²SCAN", "program": "dft", "energy_above_hull_meV_per_atom": 3}, "notes_on_the_results": {"notes": ["r²SCAN's own gap comes to 0.09 eV, which is too near zero to be told.", "The structure is the supercell's average, in CuInSe2's symmetry, and the atoms lie up to 0.18 Å from its sites. A learned potential took the relaxation's first steps, and DFT finished it.", "The formation energy is relative to fcc Cu, tetragonal In, α-Ga and trigonal Se."]}, "run_times": {"this_property": ["r²SCAN single point, 10 runs (8 atoms): from 11 s (96 k-points) to 2.1 min (200 k-points, spin-polarised, light settings) on 4 vCPUs (Intel Xeon), summing to 4.9 min.", "r²SCAN relaxation, 2 runs (8 atoms, 4 steps): 45 s (200 k-points) and 45 s (5×5×5 k-mesh) on 4 vCPUs (Intel Xeon).", "r²SCAN relaxation (96 atoms, 2×2×2 k-mesh, 3 steps): 12 min on 16 vCPUs (AMD EPYC).", "r²SCAN single point with band energies, 6 runs (8 atoms): from 7 s (12 k-points, bands at 1 k-point) to 34 s (245 k-points, bands at 105 k-points) on 4 vCPUs, summing to 1.8 min.", "r²SCAN single point with band energies, 2 runs: 39 s (8 atoms, 245 k-points, bands at 336 k-points) and 99 s (96 atoms, 1 k-point, bands at 1 k-point) on 16 vCPUs.", "The learned potential PET-MAD, relaxations of the shaken end members, with the choice of their supercell (96 atoms): 31 s on 4 vCPUs (Intel Xeon).", "HSE06 single point with band energies, 4 runs (8 atoms, bands at 1 k-point): from 34 s (12 k-points) to 93 s (5×5×5 k-mesh) on 16 vCPUs, summing to 3.9 min.", "icet and the learned potential PET-MAD, search for a special quasirandom structure, and its relaxation to start DFT from (96 atoms): 28 s on 4 vCPUs (Intel Xeon).", "r²SCAN+SOC single point with band energies, 2 runs (8 atoms, 12 k-points, bands at 1 k-point): 42 to 52 s each on 4 vCPUs (Intel Xeon).", "HSE06 single point with unfolded bands (96 atoms, 1 k-point, bands at 1 k-point): 35 min on 32 vCPUs (Intel Xeon).", "Together these used 24 vCPU-hours.", "Its runs, timed or not, include those on its pure end members."]}}